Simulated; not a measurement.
{"formula": "PtCu2Au", "space_group": "P4/mmm", "property": "optical response and colour of a metal", "method": {"name": "r²SCAN", "program": "dft", "known_error": "In our tests on 21 metals, its reflectance near 633 nm missed the measured one by 4 percentage points in the median, but by 19 to 28 in copper, TiN and AuAl₂, and in an earlier test by 38 in VN."}, "notes": ["The spectrum is that of independent particles, without local fields or spin–orbit coupling. The free electrons' damping isn't calculated, but taken as 0.1 eV. The transitions between bands are smeared by 0.1 eV, and their lifetimes, which would smooth peaks and dips, are left out.", "A reflectance is a flat surface's at normal incidence, and the colour is that of its mirror reflection in daylight. They and ε are means over polarisations. The film is free-standing and has that mean ε, and the sunlight is AM1.5G. The sphere is far smaller than the wavelength, and a value for a range is a mean over photon energy.", "r²SCAN puts the filled d bands of Cu and Au too high, so any transitions from them begin too low, in a true metal by some tenths of an eV.", "The lowest plasmon is taken as the first energy at which ε₁ rises through zero with an ε₂ under 2, or under 5 if that zero is sharp."], "values": {"unscreened_plasma_energy_of_free_electrons_eV": 6.92, "least_unscreened_plasma_energy_over_polarisations_eV": 6.82, "polarisation_of_plasmon_and_onset": "none, as they are those of the mean ε", "lowest_plasmon_eV": null, "interband_onset_eV": null, "reflectance_percent": {"450 nm": 57, "550 nm": 62, "633 nm": 63, "650 nm": 64}, "permittivity_at_633_nm": {"ε1": -8.6, "ε2": 18}, "interband_ε2": {"0.5 eV": 35, "0.75 eV": 34, "1 eV": 29, "1.25 eV": 24, "1.5 eV": 21, "2 eV": 17, "3 eV": 9.9, "5 eV": 5.5}, "plasmonic_quality_−ε1/ε2_at_633_nm": 0.47, "colour_CIELAB": {"L*": 83, "a*": -1, "b*": 5, "C*": 5}, "sunlight_absorbed_by_an_opaque_piece_percent": 31, "daylight_through_a_10_nm_film_percent": 25, "width_of_hyperbolic_range_eV": 0.0, "absorption_of_a_small_sphere_in_water_um2_per_um3": {"400 to 700 nm": 19, "700 to 1350 nm": 4.4}, "mean_interband_ε2_from_800_to_2500_nm": 28}, "structure": {"cell": {"a": 2.811, "c": 7.064}, "sites": [["Pt", "1a", 0, 0, 0], ["Cu", "2h", 0.5, 0.5, 0.2416], ["Au", "1b", 0, 0, 0.5]], "relaxed_in": "r²SCAN", "starting_structure": "a calculated one from the Alexandria database"}, "ground_state": {"method": "r²SCAN", "program": "dft", "energy_above_hull_meV_per_atom": 0, "magnetic_order": "none"}, "notes_on_the_results": {"notes": ["The free electrons' plasma energy is 6.92 eV (7.0 across c and 6.8 along c). The mean ε₁ first rises through zero at 6.70 eV, but with an ε₂ of 4.2 that is too damped to count as a plasmon. With such a loss a zero counts only if its width is under a fifth of its energy, and this one's width is more than that energy. The mean ε has no plasmon up to 24 eV.", "Up to 8 eV, the mean ε₂ of the transitions between bands has a local peak of 35 at 0.5 eV. It is already over 1 at 0.3 eV, the lowest energy that is looked at, so no onset is given.", "At 633 nm, depending on the polarisation, it reflects 63% across c and 65% along c, a contrast of 2 points.", "The absorption of a small sphere of it in water has no strong, clear peak between 0.5 and 5 eV, but rises to 78 μm² per μm³ by 5 eV. The sphere's plasmon needs ε₁ near −3.5 and a small ε₂.", "From 5.65 eV to 7.73 eV, ε₁ is negative for one polarisation and positive for another. But to count as hyperbolic it has to be larger in size than ε₂ in both, and no such range is 0.05 eV wide. Within that stretch it comes nearest at 6.32 eV, where ε is −0.59 + 4.7i across c and 0.69 + 4.3i along c."]}, "run_times": {"this_property": ["r²SCAN single point with independent-particle optics (4 atoms, 1,014 k-points, 507-point k-mesh for the optics, 63 bands, k·p interpolation between the k-points): 56 s on 4 vCPUs (AMD EPYC)."]}}